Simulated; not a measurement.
{"formula": "Eu2MgIrO6", "space_group": "P2_1/c", "property": "Mössbauer parameters", "of": {"nucleus": "151Eu"}, "method": {"name": "r²SCAN", "program": "dft", "known_error": "In our tests its isomer shifts missed 26 measured ones by 1.3 mm/s on average, of a range of 14."}, "notes": ["The parameters are for atoms at rest. Velocities are for the γ ray of 21.54 keV. The coupling is eQVzz, for the ground level's tabulated quadrupole moment Q of +903 mb (Stone, IAEA, INDC(NDS)-0833, 2021).", "The isomer shift is against EuF₃, from the density at the nucleus by a straight line that is fitted to the measured shifts of 26 sites. It spreads the shifts of Eu(II) about half as widely again as they are measured. For Eu(III) it has held only in oxides and a fluoride. Beside Cl and Br, r²SCAN left that ion partly divalent, and its shift 4 mm/s too low. We haven't compared this nucleus's calculated couplings with measured ones.", "Spin–orbit coupling is left out, which can move the gradients at and beside Eu and Ir. In our tests it moved some heavy elements' by next to nothing, and Bi's in Bi₂Se₃ by over half.", "The gradients are those of the magnetic state, whose order, uneven filling of the orbitals or slight distortion can give a site a gradient or an asymmetry that the structure's symmetry forbids.", "In a metal, Eu that is really trivalent or of intermediate valence can come out too nearly divalent, with a shift that is several mm/s too low.", "The remaining notes are on the crystal's structure and ground state.", "r²SCAN can make the volume of a compound of divalent Eu 5% too small. It also binds trivalent Eu too weakly, by about 0.6 eV for each Eu atom beyond its usual error, in our test against measurement.", "The magnetic orders were compared without spin–orbit coupling, which is strong on Ir, and can change which is lowest.", "r²SCAN can give a metal moments that are too large, or that the real one lacks, and can choose the wrong order."], "caution": "The crystal's structure or ground state is in some doubt; see the notes after the results.", "values": {"sites": {"Eu": {"isomer_shift_mm_per_s": -3.5, "quadrupole_coupling_mm_per_s": null}}}, "structure": {"cell": {"a": 5.463, "b": 5.604, "c": 9.493, "beta": 125.15}, "sites": [["Eu", "4e", 0.2395, 0.049, 0.7491], ["Mg", "2a", 0, 0, 0], ["Ir", "2d", 0.5, 0, 0.5], ["O", "4e", 0.1605, 0.1965, 0.4563], ["O", "4e", 0.2604, 0.7055, 0.4549], ["O", "4e", 0.3402, 0.0242, 0.254]], "relaxed_in": "r²SCAN", "starting_structure": "a calculated one from the Materials Project"}, "ground_state": {"method": "r²SCAN", "program": "dft", "energy_above_hull_meV_per_atom": 0, "magnetic_order": "ferrimagnetic"}, "notes_on_the_results": {"notes": ["At Eu the calculation gives a quadrupole coupling eQVzz of −15.34 mm/s, from Vzz = −12.2 at 59° to its shortest bond (to O) and η = 0.54, with Vzz in 10²¹ V/m².", "No quadrupole coupling is given as a value, since the f shell isn't half full, and this calculation can't be relied on for which of its orbitals are filled.", "No hyperfine field is given, since in our tests at Eu and Gd its contact part was 3 to 8 times the whole measured field.", "The remaining notes are on the crystal's structure and ground state.", "Its Eu has a moment of about 6 μB, which marks it as trivalent, or nearly so. The real trivalent ion has no moment in its ground state, since its orbital moment, which is left out here, cancels its spin. r²SCAN also puts its one empty majority-spin 4f level at or just above the Fermi level, which closes any real gap or makes it far too narrow.", "r²SCAN puts europium's filled 4f states too high, which often closes a gap, and then makes its magnetic order unreliable. In that functional the crystal's electrons nearly fill whole bands, so the real one may well be a semiconductor."]}, "run_times": {"this_property": ["r²SCAN single point with electric field gradients, 2 runs (20 atoms, spin-polarised): 1.9 min (378 k-points) and 4.4 min (768 k-points) on 16 vCPUs (AMD EPYC)."]}}